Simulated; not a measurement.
{"formula": "CsVI3", "space_group": "P6_3/mmc", "property": "lattice thermal conductivity", "of": {"temperature_K": 600}, "method": {"name": "the phonons' Boltzmann equation with three-phonon, four-phonon and isotope scattering but none by spins, and wave-like tunnelling between branches, on forces from r²SCAN+U+rVV10", "program": "The DFT code, phono3py 4.13 and FourPhonon 1.3, with our own scripts for the force constants", "known_error": "In our tests near 300 K, some in PBEsol, crystals that were too anharmonic for this method or had imaginary modes came out at 0.3 to 4 times the measured value."}, "notes": ["Wavevectors q are in the reciprocal axes of the conventional cell.", "The values leave out spin–orbit coupling.", "The remaining notes are on the crystal's structure and ground state.", "In our tests on five chlorides and bromides, the gap in r²SCAN with a U was up to 1.5 eV too narrow.", "r²SCAN+U+rVV10 can choose the wrong magnetic order, or give one to a crystal that really has none."], "caution": "Some of these results are doubtful; see the notes after them.", "values": {"conductivity_W_per_m_K": null}, "structure": {"cell": {"a": 8.11, "c": 6.765}, "sites": [["Cs", "2c", "1/3", "2/3", 0.25], ["V", "2a", 0, 0, 0], ["I", "6h", 0.8358, 0.6716, 0.25]], "relaxed_in": "r²SCAN+U+rVV10 (U = 1 eV on V)", "starting_structure": "a measured one from the Crystallography Open Database"}, "ground_state": {"method": "r²SCAN+U+rVV10", "program": "dft", "energy_above_hull_meV_per_atom": 0, "magnetic_order": "antiferromagnetic"}, "notes_on_the_results": {"notes": ["The conductivity isn't settled, since in displacements as large as thermal motion's at 600 K the cubic forces are 37.6% of the harmonic ones, and we trust force constants of the lattice at rest only up to 30%. The fitted force constants give no imaginary phonon.", "Its phonons' widths are on average 11.9% of their frequencies, where we trust this perturbation theory only up to 8%. Without four-phonon scattering, whose calculated rates are unsure once they are so high, the mean width would be 5.8%. The solution itself came to 0.28 W/(m K), as a mean over directions. That and the figures below may be far off, and count as no values. In our tests, crystals that were too anharmonic mostly came out at 0.4 to 0.9 times their measured conductivities, but CuI at 4 times. The force constants were fitted to the forces in 34 randomly displaced supercells, with Born charges found by perturbation theory with PBEsol+U, on the crystal as relaxed in that, with a U of 2.4 eV on V.", "By direction, the solution came to 0.18 W/(m K) in the plane of a and b, and 0.48 along c.", "The forces are those of the antiferromagnetic state that was calculated, at 0 K. Its spins then have less symmetry than the crystal, so the fit averages the force constants over their domains, and misses the harmonic forces by 0.7%. Heat that the spins carry is left out, and so is their scattering of phonons. That scattering would lower the lattice's part, above all where the spins are disordered. In our test at 300 K, MnF₂, MnO and MnTe, and NiO and Fe₂O₃ with a U, came out at 0.7 to 1.4 times their measured conductivities, but Cr₂O₃ at 3.4 times.", "The heat capacity is 1.07 MJ/(m³ K). In displacements as large as classical thermal motion's, the cubic forces are 38% of the harmonic ones. The strongest bonds set that figure, which says little of a loosely held atom. Over all the modes, most of which carry little heat, the phonons' widths are on average 11.9% of their frequencies, and would be 5.8% without four-phonon scattering. Four-phonon collisions make 35% of the scattering of those that carry the heat.", "Half of the heat is carried by phonons below 27 cm⁻¹, and nine tenths below 94, in a spectrum that reaches 212 and whose widest gap runs from 122 to 178. Half is carried by free paths of over 2.4 nm, in modes that hold 3.1% of the heat capacity. Half is carried by phonons that are faster than 1.4 km/s, and half by those that live longer than 1.6 ps. These medians follow whichever modes still carry the heat, so more scattering can raise them. Those figures are of the mean over directions. In the worst one, half of the heat is carried by modes that hold 0.50% of the heat capacity, and the carriers' velocities have a median component that way of 1.0 km/s, and their lifetimes a median of 3.0 ps. In the best, those are 3.0%, 1.2 km/s and 1.3 ps.", "By frequency, in steps of 20 cm⁻¹ from zero, the shares of the heat are 31, 30, 13, 11, 6, 2, 0, 0, 0 and 4%, with 2% above 200. By branch, counted from the lowest at each wavevector, the first 6 carry 21, 20, 16, 2, 1 and 1%, and the other 24 together 38%.", "These are the 8 modes with the largest shares of the heat on this mesh of 891 wavevectors, each with its number of equivalent wavevectors, its frequency, speed and lifetime, and their joint share: branch 3 at q = (1/9, 0, 0), ×6, 13 cm⁻¹, 2.5 km/s, 9.6 ps, 3.9%; branch 3 at q = (1/9, 0, 1/11), ×12, 15 cm⁻¹, 2.1 km/s, 6.5 ps, 3.0%; branch 2 at q = (1/9, 0, 1/11), ×12, 11 cm⁻¹, 1.7 km/s, 7.6 ps, 2.4%; branch 2 at q = (1/9, 0, 0), ×6, 8 cm⁻¹, 1.4 km/s, 16 ps, 2.1%; branch 1 at q = (2/9, 1/9, 1/11), ×24, 15 cm⁻¹, 2.0 km/s, 3.0 ps, 1.9%; branch 1 at q = (1/9, 1/9, 1/11), ×12, 13 cm⁻¹, 2.1 km/s, 4.2 ps, 1.6%; branch 1 at q = (2/9, 0, 1/11), ×12, 14 cm⁻¹, 2.1 km/s, 3.8 ps, 1.4%; branch 3 at q = (0, 0, 1/11), ×2, 12 cm⁻¹, 2.6 km/s, 9.7 ps, 1.3%. The modes nearest Γ also stand for the longer waves that the mesh misses, so their shares, and those of the lowest frequencies, depend on the mesh. The four-phonon rates are sampled at random, so the lifetime and share of a mode that is scattered mostly that way can be far off.", "It would be 62% higher without four-phonon scattering, the same with one isotope of each element, and the same by relaxation times. Tunnelling between modes gives 27% of it, or 0.08 W/(m K), which is left out of the shares of the heat above. Our own correction for the longest sound waves, which phono3py's mesh samples poorly, gives 5% of the conductivity. In grains of 100 nm, whose walls scatter every phonon, it is 0.27 W/(m K), or 96% as much. That includes 0.08 W/(m K) of tunnelling, which was calculated again with the walls' scattering added to the modes' widths. Of the heat in those grains, tunnelling aside, half is carried below 28 cm⁻¹ and nine tenths below 96, and the lowest three branches carry 56%. With tunnelling, the conductivity within such a grain is 0.17 W/(m K) along a, 0.17 along b and 0.47 along c. Tunnelling isn't calculated again for the mean values without four-phonon scattering and with one isotope of each element, but is held at 0.08 W/(m K).", "By the fitted force constants, the lowest optical mode at Γ is 25 cm⁻¹, moving the atoms mostly perpendicular to c, with 100% of its kinetic energy on I; and the lowest mode of the waves that double the cell, at M, is 12 cm⁻¹, moving the atoms mostly along c, with 85% of its kinetic energy on I and 11% on V. Under 40 cm⁻¹ the fit can be off by tens of cm⁻¹, and can hide a weak instability. A mode can be low because its atoms are heavy, so these shares needn't show which atom is held most loosely.", "At 600 K its phonons are strongly damped. Heat then also shifts their frequencies, which is left out, and can change the value by a third or more.", "A separate calculation of its harmonic spectrum, by frozen waves, found no imaginary mode at its own wavevectors."]}, "run_times": {"this_property": ["Drawing of randomly displaced supercells: 1 s on 4 vCPUs (AMD EPYC).", "r²SCAN+U+rVV10 single point, 38 runs (spin-polarised): from 28 s (60 atoms, 2 k-points) to 2.1 min (100 atoms, 4 k-points) on 16 vCPUs (AMD EPYC), summing to 36 min.", "PBEsol+U single point (20 atoms, 18 k-points, spin-polarised): 24 s on 4 vCPUs (AMD EPYC).", "PBEsol+U relaxation, 2 runs (20 atoms, spin-polarised): 16 s (18 k-points, 5 steps) and 17 s (48 k-points, 2 steps) on 16 vCPUs (AMD EPYC).", "PBEsol+U single point with band energies, 3 runs (20 atoms, 48 k-points, spin-polarised): from 23 s (bands at 12 k-points) to 55 s (bands at 73 k-points) on 16 vCPUs (AMD EPYC), summing to 1.9 min.", "PBEsol+U DFPT permittivity and Born charges with their ground state (20 atoms, 24 k-points, further k-points of its own for the field's response, spin-polarised): 87 s on 16 vCPUs (AMD EPYC).", "phono3py and FourPhonon, phonon Boltzmann transport with three-phonon scattering and randomly sampled four-phonon processes, after a fit of force constants to given forces (10 atoms, 891 three-phonon q-points): 2.4 min on 16 vCPUs (AMD EPYC).", "Together these used 11 vCPU-hours."]}}